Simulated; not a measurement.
{"series": "H replaced by F, on Si(111), with one H on each top Si atom", "what_changes": "the coverage", "about": "These values are gathered from the members' own records, and the series may have further members that aren't given here. A pair of members is compared in the methods that have both. The methods disagree on it if two put it in opposite orders, each by more than any stated margin, and it's otherwise too close to tell if one is within that margin. Signs are counted likewise. A percentage is null where the mean size is within the margin. Agreement between methods doesn't show that they're right.", "quantities": [{"quantity": "the mean energy of H(surface) + HF(g) → F(surface) + H₂(g), in eV", "methods_and_checks": ["r²SCAN+rVV10, on the lowest structures that a search on learned potentials and DFT's relaxations found. A mean or a change counts from the starting surface. RPBE, rev-vdW-DF2 and HSE06 are single points on the r²SCAN+rVV10 structures and lattice, and of those only rev-vdW-DF2 has dispersion. The cell keeps the untreated lattice, so a modified layer can be strained. Energies have no zero-point, thermal or spin–orbit terms, and none is a barrier. Against measurements, r²SCAN+rVV10 overbound atoms on metals by a mean 12% of their bonds (28% for halogens), where RPBE erred by 5%, and its shifts of levels were off by 38%. Both missed our marks. No binding energy was checked on a semiconductor."], "members": [{"member": "0.9 per nm², or 1/9 for each (1×1) cell of the unreconstructed face", "note": "The added atoms lie on the surface, and break none of its back bonds.", "r²SCAN+rVV10": -1.03, "RPBE": -0.85, "rev-vdW-DF2": -0.98, "HSE06": -0.83}, {"member": "2.6 per nm², or 1/3 for each (1×1) cell of the unreconstructed face", "note": "The added atoms lie on the surface, and break none of its back bonds.", "r²SCAN+rVV10": -1.02, "RPBE": -0.84, "rev-vdW-DF2": -0.98, "HSE06": -0.82}, {"member": "5.2 per nm², or 2/3 for each (1×1) cell of the unreconstructed face", "note": "The added atoms lie on the surface, and break none of its back bonds.", "r²SCAN+rVV10": -1.0, "RPBE": -0.81, "rev-vdW-DF2": -0.95, "HSE06": -0.79}, {"member": "7.8 per nm², or 1 for each (1×1) cell of the unreconstructed face", "note": "The added atoms lie on the surface, and break none of its back bonds.", "r²SCAN+rVV10": -0.98, "RPBE": -0.79, "rev-vdW-DF2": -0.93, "HSE06": -0.77}], "agreement": {"margin": 0.03, "all methods": {"on_each_member's_sign": {"agree": 4, "disagree": 0}, "on_each_pair's_order": {"agree": 2, "disagree": 0, "too_close_to_tell": 4}}, "RPBE against r²SCAN+rVV10": {"on_each_member's_sign": {"agree": 4, "disagree": 0}, "on_each_pair's_order": {"agree": 2, "disagree": 0, "too_close_to_tell": 4}, "mean_difference": 0.185, "mean_absolute_difference_as_percent_of_the_mean_size": 18.4, "mean_absolute_difference_in_changes_between_members_as_percent_of_their_mean_size": null}, "rev-vdW-DF2 against r²SCAN+rVV10": {"on_each_member's_sign": {"agree": 4, "disagree": 0}, "on_each_pair's_order": {"agree": 2, "disagree": 0, "too_close_to_tell": 4}, "mean_difference": 0.0475, "mean_absolute_difference_as_percent_of_the_mean_size": 4.7, "mean_absolute_difference_in_changes_between_members_as_percent_of_their_mean_size": null}, "HSE06 against r²SCAN+rVV10": {"on_each_member's_sign": {"agree": 4, "disagree": 0}, "on_each_pair's_order": {"agree": 2, "disagree": 0, "too_close_to_tell": 4}, "mean_difference": 0.205, "mean_absolute_difference_as_percent_of_the_mean_size": 20.3, "mean_absolute_difference_in_changes_between_members_as_percent_of_their_mean_size": null}}}, {"quantity": "the rise of the vacuum level over the slab's inside, in eV", "methods_and_checks": ["r²SCAN+rVV10, on the lowest structures that a search on learned potentials and DFT's relaxations found. A mean or a change counts from the starting surface. RPBE, rev-vdW-DF2 and HSE06 are single points on the r²SCAN+rVV10 structures and lattice, and of those only rev-vdW-DF2 has dispersion. The cell keeps the untreated lattice, so a modified layer can be strained. Energies have no zero-point, thermal or spin–orbit terms, and none is a barrier. Against measurements, r²SCAN+rVV10 overbound atoms on metals by a mean 12% of their bonds (28% for halogens), where RPBE erred by 5%, and its shifts of levels were off by 38%. Both missed our marks. No binding energy was checked on a semiconductor."], "members": [{"member": "0.9 per nm², or 1/9 for each (1×1) cell of the unreconstructed face", "r²SCAN+rVV10": 0.2, "RPBE": 0.19, "rev-vdW-DF2": 0.2, "HSE06": 0.22}, {"member": "2.6 per nm², or 1/3 for each (1×1) cell of the unreconstructed face", "r²SCAN+rVV10": 0.62, "RPBE": 0.58, "rev-vdW-DF2": 0.6, "HSE06": 0.66}, {"member": "5.2 per nm², or 2/3 for each (1×1) cell of the unreconstructed face", "r²SCAN+rVV10": 1.25, "RPBE": 1.18, "rev-vdW-DF2": 1.21, "HSE06": 1.33}, {"member": "7.8 per nm², or 1 for each (1×1) cell of the unreconstructed face", "r²SCAN+rVV10": 1.9, "RPBE": 1.79, "rev-vdW-DF2": 1.85, "HSE06": 2.04}], "agreement": {"margin": 0.03, "all methods": {"on_each_member's_sign": {"agree": 4, "disagree": 0}, "on_each_pair's_order": {"agree": 6, "disagree": 0}}, "RPBE against r²SCAN+rVV10": {"on_each_member's_sign": {"agree": 4, "disagree": 0}, "on_each_pair's_order": {"agree": 6, "disagree": 0}, "mean_difference": -0.0575, "mean_absolute_difference_as_percent_of_the_mean_size": 5.8, "mean_absolute_difference_in_changes_between_members_as_percent_of_their_mean_size": 5.8}, "rev-vdW-DF2 against r²SCAN+rVV10": {"on_each_member's_sign": {"agree": 4, "disagree": 0}, "on_each_pair's_order": {"agree": 6, "disagree": 0}, "mean_difference": -0.0275, "mean_absolute_difference_as_percent_of_the_mean_size": 2.8, "mean_absolute_difference_in_changes_between_members_as_percent_of_their_mean_size": 3.0}, "HSE06 against r²SCAN+rVV10": {"on_each_member's_sign": {"agree": 4, "disagree": 0}, "on_each_pair's_order": {"agree": 6, "disagree": 0}, "mean_difference": 0.07, "mean_absolute_difference_as_percent_of_the_mean_size": 7.1, "mean_absolute_difference_in_changes_between_members_as_percent_of_their_mean_size": 7.0}}}, {"quantity": "the energy to take off SiF(g), in eV", "methods_and_checks": ["r²SCAN+rVV10. Each value is one local removal from the lowest structure that a search found, with ligands from within 5 Å. What stays behind was only relaxed, so a value is an upper bound, and can jump by several eV between members with the atom that was within reach and how well its hole heals. All the methods share those structures, so their agreement doesn't make such a jump a trend in etching. None has been checked against a measurement. RPBE, rev-vdW-DF2 and HSE06 are single points on the r²SCAN+rVV10 structures and lattice, and of those only rev-vdW-DF2 has dispersion. The cell keeps the untreated lattice, so a modified layer can be strained. Energies have no zero-point, thermal or spin–orbit terms, and none is a barrier."], "members": [{"member": "0.9 per nm², or 1/9 for each (1×1) cell of the unreconstructed face", "note": "Bonds cut: 3 Si–Si. It had 1 of its 1 ligand already. Its own record lists a doubt.", "r²SCAN+rVV10": 6.31, "RPBE": 5.23, "rev-vdW-DF2": 5.68, "HSE06": 6.26}, {"member": "2.6 per nm², or 1/3 for each (1×1) cell of the unreconstructed face", "note": "Bonds cut: 3 Si–Si. It had 1 of its 1 ligand already. Its own record lists a doubt.", "r²SCAN+rVV10": 6.3, "RPBE": 5.21, "rev-vdW-DF2": 5.66, "HSE06": 6.24}, {"member": "5.2 per nm², or 2/3 for each (1×1) cell of the unreconstructed face", "note": "Bonds cut: 3 Si–Si. It had 1 of its 1 ligand already. Its own record lists a doubt.", "r²SCAN+rVV10": 6.2, "RPBE": 5.1, "rev-vdW-DF2": 5.55, "HSE06": 6.14}, {"member": "7.8 per nm², or 1 for each (1×1) cell of the unreconstructed face", "note": "Bonds cut: 3 Si–Si. It had 1 of its 1 ligand already. Its own record lists a doubt.", "r²SCAN+rVV10": 6.09, "RPBE": 4.97, "rev-vdW-DF2": 5.43, "HSE06": 6.03}], "agreement": {"margin": 0.03, "all methods": {"on_each_member's_sign": {"agree": 4, "disagree": 0}, "on_each_pair's_order": {"agree": 5, "disagree": 0, "too_close_to_tell": 1}}, "RPBE against r²SCAN+rVV10": {"on_each_member's_sign": {"agree": 4, "disagree": 0}, "on_each_pair's_order": {"agree": 5, "disagree": 0, "too_close_to_tell": 1}, "mean_difference": -1.1, "mean_absolute_difference_as_percent_of_the_mean_size": 17.6, "mean_absolute_difference_in_changes_between_members_as_percent_of_their_mean_size": 17.1}, "rev-vdW-DF2 against r²SCAN+rVV10": {"on_each_member's_sign": {"agree": 4, "disagree": 0}, "on_each_pair's_order": {"agree": 5, "disagree": 0, "too_close_to_tell": 1}, "mean_difference": -0.645, "mean_absolute_difference_as_percent_of_the_mean_size": 10.4, "mean_absolute_difference_in_changes_between_members_as_percent_of_their_mean_size": 13.2}, "HSE06 against r²SCAN+rVV10": {"on_each_member's_sign": {"agree": 4, "disagree": 0}, "on_each_pair's_order": {"agree": 5, "disagree": 0, "too_close_to_tell": 1}, "mean_difference": -0.0575, "mean_absolute_difference_as_percent_of_the_mean_size": 0.9, "mean_absolute_difference_in_changes_between_members_as_percent_of_their_mean_size": 3.9}}}, {"quantity": "the energy to take off SiF₂(g), in eV", "methods_and_checks": ["r²SCAN+rVV10. Each value is one local removal from the lowest structure that a search found, with ligands from within 5 Å. What stays behind was only relaxed, so a value is an upper bound, and can jump by several eV between members with the atom that was within reach and how well its hole heals. All the methods share those structures, so their agreement doesn't make such a jump a trend in etching. None has been checked against a measurement. RPBE, rev-vdW-DF2 and HSE06 are single points on the r²SCAN+rVV10 structures and lattice, and of those only rev-vdW-DF2 has dispersion. The cell keeps the untreated lattice, so a modified layer can be strained. Energies have no zero-point, thermal or spin–orbit terms, and none is a barrier."], "members": [{"member": "2.6 per nm², or 1/3 for each (1×1) cell of the unreconstructed face", "note": "Bonds cut: 2 Si–F, 3 Si–Si and 1 Si–H. It had none of its 2 ligands, and took 2 from other atoms.", "r²SCAN+rVV10": 5.9, "RPBE": 5.0, "rev-vdW-DF2": 5.44, "HSE06": 5.8}, {"member": "5.2 per nm², or 2/3 for each (1×1) cell of the unreconstructed face", "note": "Bonds cut: 3 Si–Si and 1 Si–F. It had 1 of its 2 ligands, and took 1 from other atoms. Its own record lists a doubt.", "r²SCAN+rVV10": 5.35, "RPBE": 4.13, "rev-vdW-DF2": 4.55, "HSE06": 5.27}, {"member": "7.8 per nm², or 1 for each (1×1) cell of the unreconstructed face", "note": "Bonds cut: 3 Si–Si and 1 Si–F. It had 1 of its 2 ligands, and took 1 from other atoms. Its own record lists a doubt.", "r²SCAN+rVV10": 5.18, "RPBE": 3.92, "rev-vdW-DF2": 4.36, "HSE06": 5.09}], "agreement": {"margin": 0.03, "all methods": {"on_each_member's_sign": {"agree": 3, "disagree": 0}, "on_each_pair's_order": {"agree": 3, "disagree": 0}}, "RPBE against r²SCAN+rVV10": {"on_each_member's_sign": {"agree": 3, "disagree": 0}, "on_each_pair's_order": {"agree": 3, "disagree": 0}, "mean_difference": -1.13, "mean_absolute_difference_as_percent_of_the_mean_size": 20.6, "mean_absolute_difference_in_changes_between_members_as_percent_of_their_mean_size": 50.0}, "rev-vdW-DF2 against r²SCAN+rVV10": {"on_each_member's_sign": {"agree": 3, "disagree": 0}, "on_each_pair's_order": {"agree": 3, "disagree": 0}, "mean_difference": -0.693, "mean_absolute_difference_as_percent_of_the_mean_size": 12.7, "mean_absolute_difference_in_changes_between_members_as_percent_of_their_mean_size": 50.0}, "HSE06 against r²SCAN+rVV10": {"on_each_member's_sign": {"agree": 3, "disagree": 0}, "on_each_pair's_order": {"agree": 3, "disagree": 0}, "mean_difference": -0.09, "mean_absolute_difference_as_percent_of_the_mean_size": 1.6, "mean_absolute_difference_in_changes_between_members_as_percent_of_their_mean_size": 2.8}}}, {"quantity": "the energy to take off SiF₄(g), in eV", "methods_and_checks": ["r²SCAN+rVV10. Each value is one local removal from the lowest structure that a search found, with ligands from within 5 Å. What stays behind was only relaxed, so a value is an upper bound, and can jump by several eV between members with the atom that was within reach and how well its hole heals. All the methods share those structures, so their agreement doesn't make such a jump a trend in etching. None has been checked against a measurement. RPBE, rev-vdW-DF2 and HSE06 are single points on the r²SCAN+rVV10 structures and lattice, and of those only rev-vdW-DF2 has dispersion. The cell keeps the untreated lattice, so a modified layer can be strained. Energies have no zero-point, thermal or spin–orbit terms, and none is a barrier."], "members": [{"member": "5.2 per nm², or 2/3 for each (1×1) cell of the unreconstructed face", "note": "Bonds cut: 3 Si–Si and 3 Si–F. It had 1 of its 4 ligands, and took 3 from other atoms. Its own record lists a doubt.", "r²SCAN+rVV10": 4.99, "RPBE": 4.25, "rev-vdW-DF2": 4.83, "HSE06": 5.11}, {"member": "7.8 per nm², or 1 for each (1×1) cell of the unreconstructed face", "note": "Bonds cut: 3 Si–F and 3 Si–Si. It had 1 of its 4 ligands, and took 3 from other atoms. Its own record lists a doubt.", "r²SCAN+rVV10": 4.76, "RPBE": 3.88, "rev-vdW-DF2": 4.44, "HSE06": 4.84}], "agreement": {"margin": 0.03, "all methods": {"on_each_member's_sign": {"agree": 2, "disagree": 0}, "on_each_pair's_order": {"agree": 1, "disagree": 0}}, "RPBE against r²SCAN+rVV10": {"on_each_member's_sign": {"agree": 2, "disagree": 0}, "on_each_pair's_order": {"agree": 1, "disagree": 0}, "mean_difference": -0.81, "mean_absolute_difference_as_percent_of_the_mean_size": 16.6, "mean_absolute_difference_in_changes_between_members_as_percent_of_their_mean_size": 60.9}, "rev-vdW-DF2 against r²SCAN+rVV10": {"on_each_member's_sign": {"agree": 2, "disagree": 0}, "on_each_pair's_order": {"agree": 1, "disagree": 0}, "mean_difference": -0.24, "mean_absolute_difference_as_percent_of_the_mean_size": 4.9, "mean_absolute_difference_in_changes_between_members_as_percent_of_their_mean_size": 69.6}, "HSE06 against r²SCAN+rVV10": {"on_each_member's_sign": {"agree": 2, "disagree": 0}, "on_each_pair's_order": {"agree": 1, "disagree": 0}, "mean_difference": 0.1, "mean_absolute_difference_as_percent_of_the_mean_size": 2.1, "mean_absolute_difference_in_changes_between_members_as_percent_of_their_mean_size": 17.4}}}]}